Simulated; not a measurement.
{"title": "Electromigration: the electrons' wind on dissolved Ta as it jumps into a vacancy of Ru", "method": "Plane-wave PAW DFT, at 570 eV with a Fermi–Dirac smearing of 0.1 eV and no spin–orbit coupling, in a cell of 72 sites at the cold lattice. r²SCAN relaxed this named jump's ends, from shaken starts, and its path, by a nudged elastic band of five images, and searched its start and top for lower electronic states. Other routes through the crystal weren't searched here. On a spline through that band, and with no further relaxation, 9 images (half of them by symmetry) gave self-consistent Hamiltonians on 6×6×6 k-points, which the program projected on s, p and d orbitals on 2×2×2. The highest energy is that of a parabola through the top three. The wind is from our own script, and not from that program. It sets each Hamiltonian into the infinite crystal, solves for the scattered waves at the Fermi level (broadened by 0.06 eV) to all orders, fills them as a current would with one relaxation time for all, and sums their work on the atom and its yielding neighbours. Between images it interpolates the Hamiltonians by a cubic, and takes more points of that wherever the force peaks. PBEsol, RPBE and LAK take the same path, scaled to each one's own volume of the crystal, and start from the same spin state. This is a jump in the bulk, whereas atoms in a thin line mostly move along its boundaries and faces. LAK's energies aren't given.", "our tests": "From cells of 64 sites to ones of 108 or 125, r²SCAN's K changed by 1 to 11% for the own atoms of Al, Cu and Mo, by 9 µΩ·cm (over half of a value near zero) for Rh's, and by 40% for Ni in NiAl. From about 100 sites to twice as many, it changed by 7% for that jump and by 4% for one of Al in CuAl2. Twice as many images changed it by 2% or less for Mn in Cu and Nb in Al3Nb, by 3 and 12 µΩ·cm (17% and nearly all, of values near zero) for Ir in IrAl and Rh in RhSi, and by 6 to 48% for Co in Cu, Rh, Ir, W and Co2Si, whose electronic state seems to switch on the way. A band of 11 images changed it by at most 5% in five crooked jumps, and twice the broadening raised Mo's by 11%. On unrelaxed jumps in PBEsol, a rough second route through the program's own linear response gave the force at the top within about 15% in Cu and Al and 35% in Mo. The single relaxation time is untested, and matters most where electrons and holes nearly cancel.", "lab check": "This method missed its lab check. Against 14 firmly measured effective charges times resistivities, nearly all in noble or simple metals, the main method had the wrong sign in 1 (sodium, whose cold cell distorted), and erred by a factor of 1.7 on average, with a wrong sign counted as tenfold. Against 14 less certain ones it had the wrong sign in 4, and the factor was 3.3. In transition metals its sign was wrong in 3 of 4. Most measurements include the direct force, and laboratories differ severalfold. We found none for Ru, Mo, Rh, Ir, W or a compound.", "host": {"formula": "Ru", "structure": "hcp", "space group": "P6_3/mmc (194)", "a, b and c in r²SCAN, Å": [2.705, 2.705, 4.264]}, "jump": {"sites": "from the Ru site to another", "length, Å": 2.64, "in units of a, b and c": [0.33, 0.67, 0.5], "its path, in r²SCAN": "With its copies this jump leads through the whole crystal."}, "result": {"about": "K is the current's work over the whole jump, divided by the jump's length, the charge e and the current density. It's negative where the atom is pushed along the electrons' flow, towards the anode, and K over the metal's resistivity is the wind's part of this jump's effective charge Z*. The field's direct force isn't in it. An element's measured Z* combines all the jumps that carry it through the crystal, and a solute's also has the flow of vacancies around it.", "the wind's coefficient K, in µΩ·cm, for a current along the jump": {"r²SCAN": 117, "PBEsol": 107, "RPBE": 113, "LAK": 129}, "K with the Fermi level 0.05 eV lower and higher, in r²SCAN": [115, 118], "direction": "As calculated, with the current along the jump, the wind pushes it against the electrons' flow in each method, and their range is 19% of their mean. K's real sign may be the opposite, since this method often had the wrong sign against the few, uncertain measurements in transition metals.", "K for other currents, over the jump's length in their direction, in r²SCAN": {"along c": 108, "across c": 133}, "the size of its mean force at 10 MA/cm², in r²SCAN, eV/µm": 0.12, "the highest energy over the start, with no current, eV": {"r²SCAN": 1.2, "PBEsol": 1.2, "RPBE": 1.11}, "rates": {"about": "The common logarithm of (kT/h) exp(−E/kT), per second, for this jump once the vacancy is there, with the highest energy as E. The prefactor is assumed, so it may be a power of ten or two off. In our tests, larger cells changed such barriers by up to 7%, or by up to about 2.5 powers of ten at 105 °C.", "105 °C": {"r²SCAN": -3.1, "PBEsol": -3.1, "RPBE": -1.9}, "400 °C": {"r²SCAN": 4.2, "PBEsol": 4.2, "RPBE": 4.8}}}, "along the path, in r²SCAN": {"the atom's progress along the jump at each image, Å": [0.13, 0.4, 0.7, 1.01, 1.32, 1.63, 1.94, 2.24, 2.51], "energy at each image, eV": [0.0, 0.19, 0.6, 1.02, 1.2, 1.02, 0.6, 0.19, 0.0], "K in each stretch between images, µΩ·cm": [141, 104, 108, 166, 166, 108, 104, 141], "its nearest atoms in r²SCAN, Å": {"at the start": ["2 Ru at 2.63", "2 Ru at 2.66", "3 Ru at 2.73", "2 Ru at 2.75", "2 Ru at 2.78"], "at the top": ["4 Ru at 2.48"]}, "the whole defect's resistivity, µΩ·cm per at.%": {"by our script, with Ziman's formula, along the jump": {"at the start": 8.41, "at the middle image": 10.7}, "at the start, as a mean over directions": {"by that formula": 9.25, "by the program's own solver, in r²SCAN": 8.89}}}, "series": ["The electrons' wind on dissolved Ta in conductors for wiring", "The electrons' wind on atoms that jump 2.64 Å into a vacancy of Ru"], "structures, in r²SCAN": {"crystal": {"primitive vectors, Å": [[2.7045, 0.0, 0.0], [-1.3523, 2.3422, 0.0], [0.0, 0.0, 4.2635]], "atoms, Å": ["Ru 0 1.5615 1.0659", "Ru 1.3523 0.7807 3.1976"], "supercell, in primitive vectors": [[2, 4, 0], [-4, -2, 0], [0, 0, 3]]}, "the jump's two sites, Å": [[0.0, 1.5615, 1.0659], [0.0, 3.1229, 3.1976]], "the atom and its nearest at the start, from its first site": ["Ta 0 0.075 0.108", "Ru -1.377 -0.804 2.176", "Ru 1.377 -0.804 2.176", "Ru 1.347 2.36 -0.009", "Ru -1.348 2.36 -0.008", "Ru -2.725 0.019 0.008", "Ru 2.725 0.019 0.008", "Ru 0 1.58 -2.169", "Ru -1.352 -0.776 -2.132", "Ru 1.352 -0.776 -2.132", "Ru 1.351 -2.355 0.001", "Ru -1.351 -2.355 0.001", "Ru 2.683 1.556 2.134", "Ru -2.683 1.556 2.134", "Ru 0 -3.113 2.136", "Ru 2.697 1.567 -2.118", "Ru -2.697 1.567 -2.118", "Ru 0 -3.115 -2.121", "Ru 0 0.023 4.268", "Ru 0 0.001 -4.247"], "the atom and its nearest at the top, from its first site": ["Ta 0 0.781 1.066", "Ru 1.429 2.442 -0.092", "Ru -1.429 -0.88 2.224", "Ru 1.429 -0.88 2.224", "Ru -1.429 2.442 -0.092", "Ru 2.679 1.543 2.132", "Ru -2.679 0.018 0", "Ru -2.679 1.543 2.132", "Ru 2.679 0.018 0", "Ru 0 0.006 4.252", "Ru 0 1.556 -2.12", "Ru 1.34 -2.324 0.003", "Ru -1.341 3.885 2.128", "Ru 1.34 3.885 2.128", "Ru -1.341 -2.324 0.003", "Ru 1.32 2.309 4.248", "Ru -1.32 -0.748 -2.117", "Ru 1.32 -0.748 -2.117", "Ru -1.32 2.309 4.248", "Ru 0 -3.134 2.131", "Ru 0 4.695 0.001"]}, "run_times": ["r²SCAN relaxation of the perfect crystal (2 atoms): 9 s on 8 vCPUs (AMD EPYC).", "r²SCAN relaxations and nudged elastic band in the DFT code (71 atoms): 5,149 s on 16 vCPUs (AMD EPYC).", "r²SCAN single points along a jump, with their models in local orbitals, in the DFT code (71 atoms): 4,155 s on 16 vCPUs (Intel Xeon).", "PBEsol stresses of the perfect crystal, for its volume, in the DFT code (2 atoms): 14 s on 8 vCPUs (AMD EPYC).", "PBEsol single points along a jump, with their models in local orbitals, in the DFT code (71 atoms): 3,828 s on 16 vCPUs (Intel Xeon).", "RPBE stresses of the perfect crystal, for its volume, in the DFT code (2 atoms): 15 s on 8 vCPUs (AMD EPYC).", "RPBE single points along a jump, with their models in local orbitals, in the DFT code (71 atoms): 1,335 s on 16 vCPUs (AMD EPYC).", "LAK stresses of the perfect crystal, for its volume, in the DFT code (2 atoms): 19 s on 8 vCPUs (AMD EPYC).", "LAK single points along a jump, with their models in local orbitals, in the DFT code (71 atoms): 2,801 s on 16 vCPUs (Intel Xeon 6975P-C).", "r²SCAN residual resistivity in the DFT code (71 atoms): 490 s on 16 vCPUs (AMD EPYC)."]}